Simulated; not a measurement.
{"formula": "CaAg4Au4", "space_group": "I4/mmm", "property": "electric field gradients and quadrupole couplings", "method": {"name": "r²SCAN", "program": "dft", "known_error": "These runs use's own PAW data, which differ from the ground state's."}, "notes": ["The gradients are for atoms at rest. Vzz is the tensor's principal value of largest size. A coupling is the size of eQVzz/h, for the isotope's tabulated quadrupole moment Q (Stone, IAEA, INDC(NDS)-0833, 2021).", "Spin–orbit coupling is left out, which can move the gradients at and beside Au. In our tests it moved some heavy elements' by next to nothing, and Bi's in Bi₂Se₃ by over half."], "caution": "Some of these results are doubtful; see the notes after them.", "values": {"sites": {"Ca": {"Vzz_1e21_V_per_m2": -2.43, "asymmetry": 0.0, "isotope": "43Ca", "quadrupole_coupling_size_MHz": 2.4, "highest_NQR_line_MHz": 0.514}, "Ag": {"Vzz_1e21_V_per_m2": 5.58, "asymmetry": 0.27}, "Au": {"Vzz_1e21_V_per_m2": 6.93, "asymmetry": 0.71, "Vzz_axis": "along c", "isotope": "197Au", "quadrupole_coupling_size_MHz": 91.7, "highest_NQR_line_MHz": 49.5}}}, "structure": {"cell": {"a": 8.831, "c": 4.245}, "sites": [["Ca", "2a", 0, 0, 0], ["Ag", "8i", 0.3392, 0, 0], ["Au", "8h", 0.33, 0.33, 0]], "relaxed_in": "r²SCAN", "starting_structure": "a calculated one from the Alexandria database"}, "ground_state": {"method": "r²SCAN", "program": "dft", "energy_above_hull_meV_per_atom": 74, "magnetic_order": "none"}, "notes_on_the_results": {"notes": ["By Löwdin's projections in the DFT code, Au's d orbitals hold 9.76 electrons, and dxy + dx²−y² − (dxz + dyz)/2 − dz² is 0.00, with z along the axis of Vzz. These counts move charge from anions to cations, so they compare only between sites with like neighbours, and to about 0.03 electron. A positive imbalance makes Vzz more positive, but uneven p orbitals, which aren't counted, often outweigh it.", "The gradient at Au is less sure than the known error says. Those of linear gold(I) were 11 to 38% too small, and those of square-planar gold(III) up to 1.9 mm/s off, most of all where the measured one is near zero.", "At Ca and Ag, a coarser mesh of k-points may change the gradient by up to a quarter, or by 0.04 × 10²¹ V/m² where it is small."]}, "run_times": {"this_property": ["r²SCAN single point with electric field gradients (9 atoms, 2,560 k-points): 2.1 min on 4 vCPUs (Intel Xeon).", "r²SCAN single point with electric field gradients on a coarser k-mesh as a check (9 atoms, 1,215 k-points): 82 s on 4 vCPUs (Intel Xeon).", "r²SCAN single point (9 atoms, 648 k-points): 36 s on 4 vCPUs (AMD EPYC).", "Together these used 16 vCPU-minutes."]}}